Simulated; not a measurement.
{"formula": "HfTaCo2Ir2Zn2", "space_group": "P-4m2", "property": "magnetic moments under pressure", "method": {"name": "r²SCAN, from cells of slightly less and more volume with the shape and atoms relaxed, at 0 K", "program": "dft", "known_error": "In our tests of r²SCAN on three strongly magnetic metals, the net moment's fall with pressure was within 12% of the measured one in two of them, but three times too small in YFe₂, and in 29 crystals whose d ln m/d ln V was 1 or more, another meta-GGA found no magnetic order in half, and typically differed by a factor of two in the rest."}, "notes": ["The values leave out spin–orbit coupling.", "The remaining notes are on the crystal's structure and ground state.", "r²SCAN puts the magnetic metals Cr, Fe and Co too low in energy beside many of their compounds, so one that has been made can seem unstable, most of all where that element is among its competing phases.", "r²SCAN can give a metal moments that are too large, or that the real one lacks, and can choose the wrong order."], "structure": {"cell": {"a": 4.323, "c": 6.158}, "sites": [["Hf", "1a", 0, 0, 0], ["Ta", "1c", 0.5, 0.5, 0.5], ["Co", "2g", 0, 0.5, 0.2572], ["Ir", "2g", 0, 0.5, 0.7414], ["Zn", "1b", 0.5, 0.5, 0], ["Zn", "1d", 0, 0, 0.5]], "relaxed_in": "r²SCAN", "starting_structure": "a calculated one from the Open Quantum Materials Database"}, "values": {"log_moment_slope_with_log_volume": 1.65, "hydrostatic_bulk_modulus_GPa": 205}, "ground_state": {"method": "r²SCAN", "program": "dft", "energy_above_hull_meV_per_atom": 20, "magnetic_order": "antiferromagnetic"}, "notes_on_the_results": {"notes": ["With 2% less and more volume (steps of 0.02 in ln V), and the shape and atoms relaxed, in the same magnetic order, the pressure changes by +4.29 and −3.91 GPa, which is a bulk modulus of 205 GPa. Each 1% of volume changes a by 0.32% and c by 0.36%.", "The integral of the spin density's size, which is 0.47 μB per atom, changes by −3.34% when squeezed and by +3.27% when stretched, so d ln m/d ln V is 1.65."]}, "run_times": {"this_property": ["r²SCAN relaxation in a fixed cell, 8 runs (16 atoms, 392 k-points, spin-polarised): from 44 s (1 step) to 2.4 min (3 steps) on 16 vCPUs, summing to 12 min."]}}